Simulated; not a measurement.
{"formula": "BiVO2(SeO3)2", "space_group": "P2_1/c", "property": "relaxed structure and ground state", "method": {"name": "AM05", "program": "VASP 6.6.1", "in_general": "The crystal is relaxed with density functional theory in VASP, a plane-wave PAW code, using AM05, a GGA functional, with spin. DFT starts from a learned potential's guess (PET-MAD or PET-OMat) where that lies near the starting structure, and from the starting structure too where the guess goes far. A few collinear magnetic orders are tried wherever a moment survives, and the relaxation keeps the starting symmetry unless such an order lowers it. All this is at 0 K, for perfectly ordered crystals, without zero-point energy, spin–orbit coupling, a Hubbard U or long-range dispersion forces. VASP gives the energies, forces and stresses, and our own optimiser moves the atoms and the cell, with the stress corrected for the finite cutoff.", "caveats": ["Spin–orbit coupling, which is left out, may narrow this gap. In our tests on 266 insulators with bismuth, pooled over methods from PBE and r²SCAN to hybrids and G₀W₀, it took 0.45 eV off the gap in the median, and up to 1.7."]}, "values": {"volume_Å3_per_atom": 14.14, "density_g_per_cm3": 5.34, "band_gap_eV": 2.37, "least_direct_gap_eV": 2.56, "magnetic_order": "none"}, "structure": {"cell": {"a": 6.903, "b": 7.147, "c": 27.514, "beta": 90.13}, "sites": [["Bi", "4e", 0.0736, 0.2327, 0.2867], ["Bi", "4e", 0.3852, 0.7227, 0.3186], ["V", "4e", 0.371, 0.0407, 0.5603], ["V", "4e", 0.3958, 0.5245, 0.5595], ["Se", "4e", 0.011, 0.2492, 0.4233], ["Se", "4e", 0.109, 0.2309, 0.1699], ["Se", "4e", 0.2156, 0.7501, 0.9544], ["Se", "4e", 0.4618, 0.7297, 0.1825], ["O", "4e", 0.0058, 0.5911, 0.7993], ["O", "4e", 0.035, 0.5655, 0.3018], ["O", "4e", 0.05, 0.74, 0.1362], ["O", "4e", 0.1136, 0.5592, 0.0532], ["O", "4e", 0.1187, 0.5585, 0.556], ["O", "4e", 0.2005, 0.7345, 0.3938], ["O", "4e", 0.3124, 0.2461, 0.0406], ["O", "4e", 0.3049, 0.2088, 0.2088], ["O", "4e", 0.3122, 0.726, 0.232], ["O", "4e", 0.3657, 0.5589, 0.4699], ["O", "4e", 0.3674, 0.5562, 0.963], ["O", "4e", 0.3651, 0.0588, 0.3061], ["O", "4e", 0.3687, 0.0985, 0.8028], ["O", "4e", 0.401, 0.0734, 0.6184], ["O", "4e", 0.4324, 0.036, 0.116], ["O", "4e", 0.4355, 0.7555, 0.5587]], "relaxed_in": "AM05", "starting_structure": "a measured one from the Crystallography Open Database", "before_relaxation": {"space_group": "P2_1/c", "cell": {"a": 6.782, "b": 7.176, "c": 27.047, "beta": 90.3}, "sites": [["Bi", "4e", 0.0743, 0.2338, 0.289], ["Bi", "4e", 0.3823, 0.7316, 0.3182], ["V", "4e", 0.3599, 0.0396, 0.5529], ["V", "4e", 0.387, 0.5223, 0.5569], ["Se", "4e", 0.0298, 0.249, 0.4252], ["Se", "4e", 0.1079, 0.2353, 0.1683], ["Se", "4e", 0.2087, 0.7496, 0.9566], ["Se", "4e", 0.4562, 0.7366, 0.1801], ["O", "4e", 0.0179, 0.5936, 0.8022], ["O", "4e", 0.0274, 0.5639, 0.3044], ["O", "4e", 0.0385, 0.7354, 0.1347], ["O", "4e", 0.0947, 0.5642, 0.0505], ["O", "4e", 0.1004, 0.5615, 0.5552], ["O", "4e", 0.209, 0.747, 0.3954], ["O", "4e", 0.2946, 0.2479, 0.0342], ["O", "4e", 0.3042, 0.2288, 0.2076], ["O", "4e", 0.3075, 0.7336, 0.2304], ["O", "4e", 0.3613, 0.5626, 0.4719], ["O", "4e", 0.3646, 0.5622, 0.9705], ["O", "4e", 0.3732, 0.0655, 0.3074], ["O", "4e", 0.3741, 0.0946, 0.8054], ["O", "4e", 0.3984, 0.0696, 0.612], ["O", "4e", 0.4186, 0.0487, 0.114], ["O", "4e", 0.4385, 0.7485, 0.5601]]}}, "measured": ["The calculation began from the structure of COD 4315916 (Li et al., Inorganic Chemistry, 2010, doi:10.1021/ic100462r)."], "notes_on_the_results": {"notes": ["Relaxed BiVO₂(SeO₃)₂: space group P2_1/c, 96 atoms in the primitive cell, 14.14 Å³ per atom, 5.34 g/cm³", "Neighbours: Bi1 and Bi2 have 9 O at 2.27 to 2.98 Å. V1 has 5 O (2 at 1.63 to 1.67 and 3 at 1.92 to 2.09 Å, the nearest two 103° apart) [VO₅ square pyramid; 1 more O at 2.77 Å]. V2 has 6 O (2 at 1.63 to 1.67, 3 at 1.93 to 2.08 and 1 at 2.48 Å, the nearest two 104° apart) [VO₆ octahedron, uneven bonds, angles 72 to 104°]. Se1, Se2, Se3 and Se4 have 3 O at 1.67 to 1.77 Å [SeO₃ trigonal pyramid]. O1 has 1 Se at 1.72 Å and 3 Bi (1 at 2.39, 1 at 2.73 and 1 at 2.98 Å). O2 has 1 Se at 1.73 Å and 3 Bi (1 at 2.43, 1 at 2.70 and 1 at 2.81 Å). O3 and O6 have 1 Se at 1.67 to 1.69 Å and 1 Bi at 2.29 to 2.43 Å (Se–O–Bi 144 to 145°). O4, O5 and O11 have 1 Se at 1.73 to 1.75 Å and 1 V at 1.92 to 1.93 Å (Se–O–V 124 to 135°). O7 and O16 have 2 V (1 at 1.67 and 1 at 2.08 to 2.09 Å) (134 to 158° apart). O8 has 1 Se at 1.73 Å and 2 Bi at 2.27 and 2.68 Å. O9 and O12 have 1 Se at 1.71 to 1.74 Å and 2 Bi at 2.42 to 2.71 Å. O10 has 1 Se at 1.77 Å and 2 V at 1.93 and 2.48 Å. O13 has 1 Se at 1.74 Å and 2 Bi at 2.34 and 2.41 Å. O14 and O15 have 1 V at 1.63 Å and 1 Bi at 2.57 to 2.70 Å (V–O–Bi 141 to 152°). The shortest V–V distance is 3.46 Å.", "The strongest bonds, judged by their lengths, form a three-dimensional network, which would be layers without the V–O bonds of 2.48 Å or more.", "DFT ends in this structure both from the starting structure and from a learned potential's guess.", "Elemental O couldn't be calculated in AM05, so there is no formation energy.", "Magnetism: no moments survive from a start with parallel spins.", "Band gap (AM05): 2.37 eV, indirect, from a point near k = (0.5, 0.47, −0.17) to Γ. The least direct gap is 2.56 eV, at the zone-boundary point k = (0.5, 0, 0). Spin–orbit coupling, which is left out, may narrow this gap. In our tests on 266 insulators with bismuth, pooled over methods from PBE and r²SCAN to hybrids and G₀W₀, it took 0.45 eV off the gap in the median, and up to 1.7. Here k is in the reciprocal axes of the conventional cell."]}, "run_times": {"this_calculation": ["The learned potential PET-OMat, first guess at the structure, which DFT may not use (96 atoms): 28 s on 4 vCPUs (Intel Xeon).", "VASP, AM05 single point, 3 runs (96 atoms): from 45 min (18 k-points) to 6.5 h (9 k-points, spin-polarised, light settings) on 32 vCPUs (AMD EPYC), summing to 14 h.", "The learned potential PET-OMat, finite-difference Hessian to precondition DFT's relaxation, 2 runs (96 atoms): 53 to 59 s each on 4 vCPUs (AMD EPYC).", "VASP, AM05 relaxation, 2 runs (96 atoms, 9 k-points): 4.6 h (5 steps) and 7.8 h (7 steps) on 32 vCPUs (AMD EPYC).", "VASP, AM05 single point with band energies (96 atoms, 12 k-points, bands at 81 k-points): 5.0 h on 32 vCPUs (AMD EPYC).", "Together these used 994 vCPU-hours."]}}